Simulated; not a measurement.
{"formula": "La3HfPd12", "space_group": "P4/mmm", "property": "relaxed structure and formation energy", "method": {"name": "r²SCAN", "program": "dft", "known_error": "On alloys and other crystals with few anions or none in our tests, it missed measured formation enthalpies by 0.05 eV per atom and volumes by 1.5% on average. Its competing phases and elements may have used any of our builds. Put on one zero, their energies agreed within 0.13 meV per atom in nine of ten, but about one magnetic run in fifty ended in another state."}, "notes": ["A learned potential took the relaxation's first steps, and DFT finished it. No distortion of lower symmetry was looked for, except any that an order of spins or orbitals brings, so the crystal may be unstable against one.", "The values with spin–orbit coupling rest on a further run, with no atom moved. All the others leave it out.", "The hull is built from a list of measured and predicted phases of these elements, in the same method. Most of those were relaxed by a learned potential and then loosely by DFT, which in a few left the potential's cell as it was.", "In our tests the cohesive energies of 22 transition metals missed by 0.4 eV per atom on average, and a compound carries its elements' errors in proportion.", "The states at the Fermi level are averaged over about 0.1 eV.", "A label such as La1 counts that element's sites, in the structure's order.", "The formation energy is relative to double hcp La, hcp Hf and fcc Pd (ferromagnetic in r²SCAN, unlike the real metal; the moments lower that metal by about 10 meV per Pd atom).", "Our list of phases has no other structure of this formula, so none was compared."], "structure": {"cell": {"a": 4.144, "c": 16.6}, "sites": [["La", "1a", 0, 0, 0], ["La", "2g", 0, 0, 0.2548], ["Hf", "1b", 0, 0, 0.5], ["Pd", "1c", 0.5, 0.5, 0], ["Pd", "1d", 0.5, 0.5, 0.5], ["Pd", "2h", 0.5, 0.5, 0.2583], ["Pd", "4i", 0, 0.5, 0.1286], ["Pd", "4i", 0, 0.5, 0.3877]], "relaxed_in": "r²SCAN", "before_relaxation": {"source": "a calculated one from the Alexandria database", "space_group": "P4/mmm", "cell": {"a": 4.178, "c": 16.691}, "sites": [["La", "1a", 0, 0, 0], ["La", "2g", 0, 0, 0.2551], ["Hf", "1b", 0, 0, 0.5], ["Pd", "1c", 0.5, 0.5, 0], ["Pd", "1d", 0.5, 0.5, 0.5], ["Pd", "2h", 0.5, 0.5, 0.2582], ["Pd", "4i", 0, 0.5, 0.1286], ["Pd", "4i", 0, 0.5, 0.3874]]}}, "values": {"formation_energy_eV_per_atom": -0.83, "energy_above_hull_meV_per_atom": 6, "cohesive_energy_eV_per_atom": 5.04, "band_gap_eV": 0.0, "states_at_fermi_level_per_eV_per_atom": 0.21, "unenhanced_sommerfeld_coefficient_mJ_per_K2_per_mol_of_atoms": 0.5, "density_g_per_cm3": 10.9, "volume_Å3_per_atom": 17.82, "magnetic_order": "none", "formation_energy_with_spin_orbit_eV_per_atom": -0.826, "band_gap_with_spin_orbit_eV": 0.0, "states_at_fermi_level_with_spin_orbit_per_eV_per_atom": 0.21, "dimensions_of_bonding": 3, "is_polar": false, "nearest_neighbours_Å": {"Hf–Pd": 2.79, "Pd–Pd": 2.79, "La–Pd": 2.93}, "neighbours": {"La1 and La2": "12 Pd at 2.93 to 3.03 Å [cuboctahedron]", "Hf": "12 Pd (8 at 2.79 and 4 at 2.93 Å) [cuboctahedron]", "Pd1 and Pd3": "4 La at 2.93 Å and 8 Pd at 2.98 to 2.99 Å [cuboctahedron]", "Pd2": "8 Pd at 2.79 Å and 4 Hf at 2.93 Å [cuboctahedron]", "Pd4": "8 Pd (4 at 2.93, 2 at 2.98 and 2 at 2.99 Å) and 4 La (2 at 2.95 and 2 at 2.98 Å) [cuboctahedron]", "Pd5": "2 Hf at 2.79 Å, 8 Pd (2 at 2.79, 4 at 2.93 and 2 at 2.98 Å) and 2 La at 3.03 Å [cuboctahedron]"}, "lowest_mixture_of_other_formulas": [{"formula": "LaPd3", "space_group": "Pm-3m", "share_of_atoms": 0.75, "formation_energy_eV_per_atom": -0.82, "structure_is_from": "the Materials Project"}, {"formula": "HfPd3", "space_group": "P6_3/mmc", "share_of_atoms": 0.25, "formation_energy_eV_per_atom": -0.881, "structure_is_from": "the Materials Project"}], "energy_above_that_mixture_meV_per_atom": 6}, "notes_on_the_results": {"notes": ["The relaxed crystal is itself among the listed phases, one from Alexandria.", "No lower state came from starting with parallel spins."]}, "run_times": {"relaxation_and_ground_state": ["The learned potential PET-MAD, first guess at the structure, which DFT may not use (16 atoms): 14 s on 4 vCPUs (AMD EPYC).", "r²SCAN single point, 5 runs (16 atoms): from 23 s (144 k-points, light settings) to 74 s (768 k-points) on 4 vCPUs, summing to 3.4 min.", "r²SCAN relaxation (16 atoms, 243 k-points, 5 steps): 25 s on 4 vCPUs (AMD EPYC 9R45).", "r²SCAN single point with band energies (16 atoms, 196 k-points, bands at 102 k-points): 63 s on 4 vCPUs (Intel Xeon Platinum 8488C).", "r²SCAN single point with density of states (16 atoms, 98 k-points, 784-point k-mesh for the density of states): 68 s on 4 vCPUs (Intel Xeon Platinum 8488C).", "r²SCAN+SOC single point with density of states (16 atoms, 98 k-points, 784-point k-mesh for the density of states): 58 s on 16 vCPUs (AMD EPYC).", "Together these used 40 vCPU-minutes."]}}